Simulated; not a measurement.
{"title": "Diffusion of O through ordered Ti₂CN, as an interstitial", "series": ["Light impurities in ordered Ti₂CN, between the sites", "O in conducting nitrides, between the sites"], "method": "Plane-wave PAW DFT in VASP 6.6.1, in a neutral periodic cell of the ideal crystal, of fixed size, with no spin–orbit coupling. The supercells have no spin, though PBEsol tested the guest's main structures for a moment. The learned potentials PET-OMat-S 1.0 and PET-MAD-S 1.6 proposed structures and shaped the optimiser's steps, and give none of the values. r²SCAN relaxed them with quicker settings: a coarse 2×2×2 k-mesh, a smearing of 0.2 eV, a cutoff of 400 eV, and softer PAW datasets, some with fewer semicore shells. Those also gave the guest's force constants, by central differences with the host held still. Its final energies are single points at 500 eV, with the recommended or harder datasets, on a 5×5×5 mesh in the coarse mesh's density (Harris's energy), extrapolated from a smearing of 0.1 eV to none. For those each structure was given any symmetry that it had within 0.1 Å, and stretched to those datasets' lattice, which was relaxed at 800 eV. r²SCAN+rVV10, PBEsol and RPBE gave single points at those structures on the coarse mesh, stretched to each one's own lattice (for r²SCAN+rVV10 only to first order, by the pressure), and take r²SCAN's correction for the mesh and its force constants. Each relaxed its own gases and elements.", "search": "Between them the potentials found 55 forms and tried 275 paths. r²SCAN's runs on those that could matter numbered 72 for single points, 8 for relaxations and 5 for searches for saddles. Each new saddle that converged was followed down to its ends. Twenty random cases were searched again, harder and from another seed but with the same potentials. They gave no path that was over 0.02 eV (1%) lower. The guest may push out a host atom that stays near, but the crystal has no other defect. In a real film, grain boundaries are often much faster than the lattice.", "definitions": "A migration barrier is the highest saddle of the lowest path found on which the guest can travel without end in those directions, over its lowest form. Directions are on the conventional cell's three axes. The diffusivity is a lone interstitial's, from harmonic transition-state theory for each hop found, summed over the crystal's network of them. It counts only the guest's own vibrations, and leaves out the host's, tunnelling, recrossing, expansion, melting and changes of phase. The theory fails where a barrier is under a few kT, and an error of 0.1 eV is 0.75 decades at 400 °C. The activation energy and D₀ are those of the tangent to ln D against 1/kT. The permeability is the interstitials' steady flux times a film's thickness, with 1 bar of each named gas on one side and no guest on the other. It assumes a dilute solution, surfaces in equilibrium with the gases, and that no compound of the guest forms, so under a reactive gas it's only a coefficient, to be scaled down to the guest's real activity. A relaxation volume is the defect's swelling of the crystal at a fixed shape: the rise in the cell's pressure times its volume, over the bulk modulus for an even scaling of the perfect crystal. A free crystal's can differ much where the crystal is anisotropic or its atoms shift under pressure, and a small one even in sign. The strain energy is roughly what the even swelling would release, and hasn't been taken off.", "known_errors": "The main method was set against measurements of B, C, N or O in compounds: 1 of its activation energies was off by 8% (0.17 eV too high). That had too few cases for a verdict. Any other quantity here is unchecked. In tests, a still finer mesh moved barriers by up to 0.04 eV (3%) in eight cases, harder datasets at 600 eV by up to 0.01 eV (1%) in six, and a self-consistent density by as much in five. The fine mesh's own correction can be 0.2 eV (about 10%), so the path that the coarse one chose may not be quite the lowest. The cell's size wasn't tested. Relaxation volumes come from the coarse mesh, and were up to 12% off for five interstitials, and probably about 20% for copper's vacancy, though one doubtful test gave 50%. A hop that seemed to lie well under the highest had only one single point, which can miss its top.", "doubts": ["Some of these results are doubtful; see the notes after them."], "host": {"name": "ordered Ti₂CN", "structure": "rock salt with C and N in the γ-LiFeO₂ order, as a model of the random alloy", "space_group": "I4_1/amd (141)", "r²SCAN lattice constants, Å": [4.277, 4.277, 8.592], "r²SCAN bulk modulus, under a uniform stretch with no relaxation, GPa": 282, "supercell": "128 sites, about 12 Å or more from their images", "formation energy, eV per atom": {"r²SCAN": -1.53, "r²SCAN+rVV10": -1.58, "PBEsol": -1.46, "RPBE": -1.23}, "r²SCAN mean Bader charges, e": {"Ti": 1.8, "C": -1.86, "N": -1.74}}, "traps": "In r²SCAN, the C vacancy binds this guest by 5.65 eV. That vacancy isn't a plain one: when alone a host atom takes another element's site, and with the guest a host atom takes another element's site. In r²SCAN, the N vacancy binds this guest by 5.68 eV. In r²SCAN, the Ti vacancy binds this guest by 4.13 eV. That vacancy isn't a plain one: with the guest a host atom leaves its site. With vacancies in equilibrium, r²SCAN has at most about 10^-33 of the guests as interstitials at 400 °C. So a measured diffusivity would be that much lower, unless the guest moves faster with vacancies, which wasn't calculated. Such traps lower the effective diffusivity, but not the steady permeation by interstitials.", "values": {"migration barrier in all three dimensions, eV": {"static": {"r²SCAN": 1.79, "r²SCAN+rVV10": 1.77, "PBEsol": 2.11, "RPBE": 1.95}, "with zero-point energies": {"r²SCAN": 1.8, "r²SCAN+rVV10": 1.78, "PBEsol": 2.12, "RPBE": 1.96}}, "agreement": "r²SCAN, r²SCAN+rVV10, PBEsol and RPBE put the lowest static barrier from 1.77 to 2.11 eV, a spread of 19% of r²SCAN's value.", "diffusivity in the fastest direction": {"direction, in r²SCAN at 400 °C": "along [0 0 1]", "log₁₀ D, with D in m²/s": {"100 °C": {"r²SCAN": -31.6, "r²SCAN+rVV10": -31.4, "PBEsol": -36.0, "RPBE": -33.8}, "400 °C": {"r²SCAN": -20.8, "r²SCAN+rVV10": -20.7, "PBEsol": -23.3, "RPBE": -22.0}, "800 °C": {"r²SCAN": -15.8, "r²SCAN+rVV10": -15.8, "PBEsol": -17.4, "RPBE": -16.5}}, "activation energy at 400 °C, eV": {"r²SCAN": 1.79, "r²SCAN+rVV10": 1.77, "PBEsol": 2.11, "RPBE": 1.95}, "log₁₀ D₀ at 400 °C, with D₀ in m²/s": {"r²SCAN": -7.4, "r²SCAN+rVV10": -7.4, "PBEsol": -7.5, "RPBE": -7.4}}, "diffusivity in the slowest direction": {"direction, in r²SCAN at 400 °C": "within the (0 0 1) plane", "log₁₀ D, with D in m²/s": {"100 °C": {"r²SCAN": -31.9, "r²SCAN+rVV10": -31.6, "PBEsol": -36.2, "RPBE": -34.1}, "400 °C": {"r²SCAN": -21.1, "r²SCAN+rVV10": -20.9, "PBEsol": -23.4, "RPBE": -22.2}, "800 °C": {"r²SCAN": -16.0, "r²SCAN+rVV10": -16.0, "PBEsol": -17.5, "RPBE": -16.8}}, "activation energy at 400 °C, eV": {"r²SCAN": 1.8, "r²SCAN+rVV10": 1.78, "PBEsol": 2.11, "RPBE": 1.96}, "log₁₀ D₀ at 400 °C, with D₀ in m²/s": {"r²SCAN": -7.6, "r²SCAN+rVV10": -7.6, "PBEsol": -7.6, "RPBE": -7.6}}, "log₁₀ of the permeability in the fastest direction, in atoms m⁻¹ s⁻¹": {"under O₂": {"100 °C": {"r²SCAN": -16.9, "r²SCAN+rVV10": -15.8, "PBEsol": -16.4, "RPBE": -20.9}, "400 °C": {"r²SCAN": -1.6, "r²SCAN+rVV10": -1.0, "PBEsol": -1.4, "RPBE": -3.8}, "800 °C": {"r²SCAN": 5.5, "r²SCAN+rVV10": 5.9, "PBEsol": 5.6, "RPBE": 4.1}}, "under H₂O and H₂": {"100 °C": {"r²SCAN": -45.2, "r²SCAN+rVV10": -44.1, "PBEsol": -46.8, "RPBE": -47.7}, "400 °C": {"r²SCAN": -16.1, "r²SCAN+rVV10": -15.6, "PBEsol": -17.1, "RPBE": -17.5}, "800 °C": {"r²SCAN": -2.6, "r²SCAN+rVV10": -2.2, "PBEsol": -3.2, "RPBE": -3.4}}}}, "the lowest form, in r²SCAN": {"form": "The guest is on a site of N, 0.27 Å from its centre. An atom of N (5.4 Å from the guest) stands on a site of C. An atom of C (2.4 Å from the guest) lies off the sites, or shares one.", "guest's nearest atoms' distances, Å": {"Ti": [2.06, 2.08, 2.1, 2.3, 2.33, 2.58], "C": [2.41]}, "guest's Bader charge, e": -1.36, "guest's Bader volume, Å³": 10.4, "quanta of the guest's vibrations, meV": [44, 47, 57], "relaxation volume, Å³": 8.2, "strain energy of the fixed cell, eV": 0.05, "atoms around the guest (x y z from it, Å)": "Ti 2.05 -0.11 -0.15; Ti -0.16 2.08 -0.09; Ti -0.15 -0.11 2.09; Ti -0.16 -2.28 -0.18; Ti -0.16 -0.22 -2.31; C -1.74 -1.18 -1.18; Ti -2.58 0.05 0.08; C 1.97 2.02 -0.13; N 1.96 -0.12 2.02; C -0.18 2.02 2.03; C 1.95 -2.26 -0.14; C 1.96 -0.14 -2.27; N -0.19 1.97 -2.26; C -0.20 -2.25 1.98; C -2.33 2.05 -0.10; N -2.35 -0.11 2.07; C -2.34 -2.15 -0.24; C -2.33 -0.25 -2.16; N -0.07 -2.38 -2.41; Ti 1.96 2.02 2.00"}, "the highest saddle for travel in all three dimensions, in r²SCAN": {"on a hop in which": "the guest moves 0.78 Å", "form": "The guest lies 1.53 Å from the nearest site, which is one of C.", "guest's nearest atoms' distances, Å": {"C": [1.71, 2.2], "Ti": [1.91, 1.91, 1.92, 2.13], "N": [2.22]}, "guest's Bader charge, e": -1.07, "guest's Bader volume, Å³": 7.2, "quanta of the guest's vibrations across the path, meV": [82, 83], "relaxation volume, Å³": 10.1, "strain energy of the fixed cell, eV": 0.07, "atoms around the guest (x y z from it, Å)": "C 0.99 -0.97 -1.00; Ti 1.00 -0.92 1.34; Ti 0.99 1.34 -0.93; Ti -1.33 -0.97 -0.98; Ti -1.22 1.22 1.25; C 1.00 1.39 1.38; N -1.40 -0.98 1.41; N -1.40 1.41 -1.01; Ti 0.91 -3.02 -0.87; Ti 0.90 -0.89 -3.04; Ti 3.04 -0.89 -0.92; C 0.89 -3.01 1.28; N -1.27 -3.01 -0.90; N 3.04 -0.88 1.28; N 0.90 1.29 -3.03; C -1.26 -0.88 -3.05; N 3.04 1.28 -0.89"}, "path": {"about": "These hops can be repeated without end, with any steps between forms that differ by under 0.35 Å, which are taken to have no barrier and aren't listed. Energies here are r²SCAN's with the quicker settings, which can be 0.1 eV or more off, over form A, which is the lowest. A form with no energy wasn't fully relaxed in DFT, and its shape may be a learned potential's. A is in none of these hops, so the barrier includes their forms' height over it, and reaching them from A may cost more.", "forms": {"A": {"energy, eV": 0.0, "form": "The guest is on a site of N, 0.27 Å from its centre. An atom of N (5.4 Å from the guest) stands on a site of C. An atom of C (2.4 Å from the guest) lies off the sites, or shares one.", "guest's nearest atoms' distances, Å": {"Ti": [2.06, 2.08, 2.1, 2.3, 2.33, 2.58], "C": [2.41]}}, "B": {"energy, eV": null, "form": "The guest lies 1.07 Å from the nearest site, which is one of C.", "guest's nearest atoms' distances, Å": {"C": [1.35]}}, "C": {"energy, eV": null, "form": "The guest lies 1.83 Å from the nearest site, which is one of Ti.", "guest's nearest atoms' distances, Å": {"Ti": [1.92, 1.93, 1.94, 1.94], "C": [2.08, 2.09], "N": [2.17, 2.17]}}}, "hops": [{"from": "B", "to": "C", "in which": "the guest moves 0.78 Å", "top, eV": 1.9}, {"from": "C", "to": "B", "in which": "the guest moves 0.78 Å", "top, eV": 1.9}, {"from": "B", "to": "B", "in which": "the guest moves 1.35 Å", "top, eV": 1.77}]}, "notes_on_the_results": {"doubts": ["In the lowest interstitial at least one of the host's atoms has left its own site, which may take a high barrier. The values assume that such an atom stays near, though it may go off altogether and leave the guest with a vacancy. By the quicker settings, the guest in the undisturbed crystal lies about 1.3 eV higher, and would have a higher solution energy, a stronger binding to vacancies and perhaps a lower barrier, by up to that much."]}, "run_times": ["a perfect crystal, relaxed in r²SCAN in VASP, 4 runs (2 to 8 atoms): 68 to 3,578 s each on 32 vCPUs (AMD EPYC, Intel Xeon).", "a perfect crystal, relaxed in PBEsol in VASP, 3 runs (2 to 8 atoms): 49 to 1,814 s each on 32 vCPUs (AMD EPYC, Intel Xeon).", "a perfect crystal, relaxed in RPBE in VASP, 3 runs (2 to 8 atoms): 35 to 1,243 s each on 32 vCPUs (AMD EPYC, Intel Xeon).", "a perfect crystal, relaxed in r²SCAN+rVV10 in VASP, 3 runs (2 to 8 atoms): 68 to 1,840 s each on 32 vCPUs (AMD EPYC).", "a reference gas, relaxed in r²SCAN in VASP, with its vibrations, 4 runs (2 to 3 atoms): 197 to 478 s each on 16 vCPUs (AMD EPYC).", "a reference gas, relaxed in PBEsol in VASP, with its vibrations, 4 runs (2 to 3 atoms): 131 to 297 s each on 16 vCPUs (AMD EPYC, Intel Xeon).", "a reference gas, relaxed in RPBE in VASP, with its vibrations, 4 runs (2 to 3 atoms): 90 to 297 s each on 16 vCPUs (AMD EPYC, Intel Xeon).", "a reference gas, relaxed in r²SCAN+rVV10 in VASP, with its vibrations, 4 runs (2 to 3 atoms): 550 to 1,448 s each on 16 vCPUs (AMD EPYC).", "single points in r²SCAN and r²SCAN+rVV10 in VASP, with Bader charges by critic2, and r²SCAN's levels on the fine mesh, 5 runs (128 to 129 atoms): 4,101 to 14,191 s each on 32 vCPUs (AMD EPYC).", "a PBEsol single point in VASP, on the coarse mesh, 5 runs (128 to 129 atoms): 821 to 1,390 s each on 16 vCPUs (AMD EPYC).", "a RPBE single point in VASP, on the coarse mesh, 5 runs (128 to 129 atoms): 1,062 to 1,314 s each on 16 vCPUs (AMD EPYC).", "a search for forms and paths with the learned potential PET-OMat-S 1.0, which only proposes structures (129 atoms): 2,399 s on 8 vCPUs (AMD EPYC).", "a search for forms and paths with the learned potential PET-MAD-S 1.6, which only proposes structures (129 atoms): 2,389 s on 8 vCPUs (Intel Xeon).", "the choice of the next runs, with any further paths from the learned potential PET-OMat-S 1.0, 11 runs: 2 to 91 s each on 4 vCPUs (AMD EPYC, Intel Xeon).", "a r²SCAN single point in VASP, to screen a proposed structure, 72 runs (129 atoms): 506 to 2,440 s each on 16 vCPUs (AMD EPYC, Intel Xeon).", "a r²SCAN relaxation in VASP, with the guest's force constants, 8 runs (129 atoms): 1,578 to 8,620 s each on 32 vCPUs (AMD EPYC, Intel Xeon).", "a r²SCAN search for a saddle in VASP, with the guest's force constants and a descent to its ends, 5 runs (129 atoms): 2,526 to 9,175 s each on 32 vCPUs (AMD EPYC, Intel Xeon).", "PBEsol single points in VASP, with and without spin, 2 runs (129 atoms): 1,791 to 2,061 s each on 16 vCPUs (AMD EPYC)."]}